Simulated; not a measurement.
{"formula": "IrSe2", "space_group": "Pnma", "property": "relaxed structure and ground state", "method": {"name": "vdW-DF3-opt2", "program": "VASP 6.6.1", "in_general": "The crystal is relaxed with density functional theory in VASP, a plane-wave PAW code, using vdW-DF3-opt2, a nonlocal van der Waals functional, with spin. DFT starts from a learned potential's guess (PET-MAD or PET-OMat) where that lies near the starting structure, and from the starting structure too where the guess goes far. A few collinear magnetic orders are tried wherever a moment survives, and the relaxation keeps the starting symmetry unless such an order lowers it. All this is at 0 K, for perfectly ordered crystals, without zero-point energy, spin–orbit coupling or a Hubbard U. VASP gives the energies, forces and stresses, and our own optimiser moves the atoms and the cell, with the stress corrected for the finite cutoff."}, "structure": {"cell": {"a": 21.101, "b": 3.779, "c": 5.98}, "sites": [["Ir", "4c", 0.0763, 0.25, 0.0711], ["Ir", "4c", 0.3053, 0.25, 0.0609], ["Se", "4c", 0.1211, 0.25, 0.4545], ["Se", "4c", 0.2614, 0.25, 0.6851], ["Se", "4c", 0.3618, 0.25, 0.4287], ["Se", "4c", 0.4915, 0.25, 0.7275]], "relaxed_in": "vdW-DF3-opt2", "starting_structure": "a measured one from the Crystallography Open Database", "before_relaxation": {"space_group": "Pnma", "cell": {"a": 20.94, "b": 3.74, "c": 5.93}, "sites": [["Ir", "4c", 0.076, 0.25, 0.073], ["Ir", "4c", 0.304, 0.25, 0.058], ["Se", "4c", 0.121, 0.25, 0.455], ["Se", "4c", 0.263, 0.25, 0.676], ["Se", "4c", 0.363, 0.25, 0.426], ["Se", "4c", 0.493, 0.25, 0.73]]}}, "values": {"volume_Å3_per_atom": 19.87, "density_g_per_cm3": 9.76, "formation_energy_eV_per_atom": -0.327, "band_gap_eV": 0.0, "magnetic_order": "none"}, "measured": ["Measured at an unlisted temperature: a = 20.940 Å, b = 3.740 Å and c = 5.930 Å (Wyckoff, Crystal Structures, volume 1, 1963; COD 9009096). The relaxed volume is 2.7% larger. In the measured cell, the relaxed fractional coordinates put every atom within 0.07 Å of its measured place."], "notes_on_the_results": {"notes": ["Relaxed IrSe₂: space group Pnma, 24 atoms in the primitive cell, 19.87 Å³ per atom, 9.76 g/cm³", "Neighbours: Ir1 has 6 Se at 2.45 to 2.55 Å [IrSe₆ octahedron, angles 82 to 101°]. Ir2 has 6 Se at 2.43 to 2.53 Å [IrSe₆ octahedron, angles 82 to 100°]. Se1 has 3 Ir (1 at 2.48 and 2 at 2.53 Å). Se2 has 3 Ir (1 at 2.43 and 2 at 2.47 Å) and 1 Se at 2.61 Å. Se3 has 3 Ir (2 at 2.45 and 1 at 2.50 Å) and 1 Se at 2.61 Å. Se4 has 3 Ir (1 at 2.53 and 2 at 2.55 Å). The shortest Ir–Ir distance is 3.78 Å.", "Formation energy: −0.327 eV per atom, from fcc Ir (space group Fm-3m) and trigonal Se (space group P3_121).", "Magnetism: no moments. No lower state came from starting with parallel spins.", "Band gap (vdW-DF3-opt2): none, or under 0.05 eV, as the valence and conduction bands touch or nearly do. They are at most 0.03 eV apart, and the search goes no further. The density of states at the Fermi level, averaged over about 0.1 eV, is 0.07 per eV per atom."]}, "run_times": {"this_calculation": ["VASP, vdW-DF3-opt2 single point, 5 runs (24 atoms): from 89 s (15 k-points, spin-polarised, light settings) to 4.6 min (96 k-points) on 32 vCPUs, summing to 15 min.", "The learned potential PET-OMat, finite-difference Hessian to precondition DFT's relaxation (24 atoms): 11 s on 4 vCPUs (Intel Xeon).", "VASP, vdW-DF3-opt2 relaxation (24 atoms, 20 k-points, 4 steps): 5.1 min on 32 vCPUs (AMD EPYC).", "VASP, vdW-DF3-opt2 single point with band energies (24 atoms, 96 k-points, bands at 289 k-points): 17 min on 32 vCPUs (AMD EPYC).", "Together these used 20 vCPU-hours."]}}